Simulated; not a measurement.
{"formula": "Cs2OsO3", "space_group": "P6_3/mmc", "property": "phonon spectrum", "method": {"name": "harmonic phonons by finite displacements in r²SCAN+rVV10", "program": "Our DFT code for the forces and phonopy 4.13 for the interpolation, with our own scripts for the force constants and sums", "known_error": "In our tests of r²SCAN, 11 of 136 crystals with a measured structure had an imaginary mode, and in 7 crystals whose lowest mode was at 20i to 73i cm⁻¹, VASP's lay within 9 cm⁻¹ of it."}, "notes": ["The force constants are from frozen waves at 4 distinct wavevectors, on a superlattice that is at least 13 Å across.", "The LO–TO splitting is from Born charges and ε∞ found by perturbation theory in our DFT code with PBEsol+U, on the crystal as relaxed in PBEsol+U, with a U of 2.5 eV on Os, so the longitudinal modes and the highest frequency are less sure than the rest.", "The zone's boundary is listed only where a wave doubles the cell.", "The dispersion's lines are in the reciprocal axes of the conventional cell, and run from Γ up to the wave that doubles the primitive cell. A point with * is interpolated, which is least sure for the lowest branches, and can make a real mode imaginary. At ζ = 0 the longitudinal modes have their shift for that direction.", "A negative frequency is an imaginary one.", "The values leave out spin–orbit coupling.", "The remaining notes are on the crystal's structure and ground state.", "Without a U, the gap in r²SCAN+rVV10 of a compound with moments on an open d shell can be several times too narrow.", "With spin–orbit coupling a gap in r²SCAN+rVV10 is usually too narrow, so it needn't be nearer the real one than the gap without.", "The magnetic orders were compared without spin–orbit coupling, which is strong on Os, and can change which is lowest.", "r²SCAN+rVV10 can choose the wrong magnetic order, or give one to a crystal that really has none."], "caution": "Some of these results are doubtful; see the notes after them.", "structure": {"cell": {"a": 6.766, "c": 8.226}, "sites": [["Cs", "2a", 0, 0, 0], ["Cs", "2c", "1/3", "2/3", 0.25], ["Os", "2d", "1/3", "2/3", 0.75], ["O", "6h", 0.8183, 0.6366, 0.25]], "relaxed_in": "r²SCAN+rVV10", "starting_structure": "a calculated one from the Alexandria database"}, "values": {"has_imaginary_modes": true, "most_imaginary_frequency_cm-1": -71, "most_imaginary_at": "Γ", "highest_frequency_cm-1": 913, "optical_frequencies_at_gamma_cm-1": [-71, -70, -30, -30, 36, 37, 42, 42, 54, 54, 62, 62, 68, 81, 81, 84, 104, 120, 120, 130, 130, 234, 247, 256, 256, 258, 258, 831, 831, 835, 835, 908, 913], "frequencies_at_zone_boundary_cm-1": {"A": [-71, -71, -18, -18, -18, -18, 36, 36, 51, 51, 51, 51, 56, 56, 67, 67, 67, 67, 104, 104, 126, 126, 126, 126, 244, 244, 257, 257, 257, 257, 833, 833, 833, 833, 910, 910], "M": [-51, -42, -33, -32, 14, 31, 33, 38, 42, 45, 45, 51, 56, 59, 62, 74, 76, 78, 84, 108, 121, 130, 135, 150, 233, 237, 253, 253, 268, 271, 830, 833, 838, 877, 909, 911], "L": [-47, -47, 15, 15, 28, 28, 39, 39, 43, 43, 43, 43, 57, 57, 71, 71, 77, 77, 84, 84, 127, 127, 146, 146, 236, 236, 253, 253, 269, 269, 832, 832, 855, 855, 909, 909]}, "dispersion_cm-1": {"(ζ, 0, 0)": {"ζ = 0": [-71, -70, -30, -30, 0, 0, 0, 36, 37, 42, 42, 54, 61, 61, 61, 68, 81, 84, 104, 107, 120, 120, 130, 130, 234, 247, 256, 257, 258, 258, 831, 835, 835, 872, 908, 913], "ζ = 1/4*": [-62, -57, -31, -24, -5, 21, 34, 38, 39, 41, 45, 49, 52, 62, 64, 67, 73, 83, 99, 106, 121, 129, 130, 139, 235, 241, 255, 256, 263, 264, 831, 834, 837, 874, 909, 912], "ζ = 1/2": [-51, -42, -33, -32, 14, 31, 33, 38, 42, 45, 45, 51, 56, 59, 62, 74, 76, 78, 84, 108, 121, 130, 135, 150, 233, 237, 253, 253, 268, 271, 830, 833, 838, 877, 909, 911]}, "(ζ, ζ, 0)": {"ζ = 0": [-71, -70, -30, -30, 0, 0, 0, 36, 37, 42, 42, 54, 61, 61, 61, 68, 81, 84, 104, 107, 120, 120, 130, 130, 234, 247, 256, 257, 258, 258, 831, 835, 835, 872, 908, 913], "ζ = 1/3*": [-43, -43, -29, -22, -22, 33, 35, 35, 44, 44, 52, 53, 59, 59, 65, 65, 67, 81, 81, 108, 126, 126, 136, 154, 234, 234, 253, 258, 268, 268, 832, 832, 838, 877, 910, 910], "ζ = 1/2": [-51, -42, -33, -32, 14, 31, 33, 38, 42, 45, 45, 51, 56, 59, 62, 74, 76, 78, 84, 108, 121, 130, 135, 150, 233, 237, 253, 253, 268, 271, 830, 833, 838, 877, 909, 911]}, "(0, 0, ζ)": {"ζ = 0": [-71, -70, -30, -30, 0, 0, 0, 37, 42, 42, 46, 54, 54, 61, 61, 68, 81, 81, 104, 105, 120, 120, 130, 130, 240, 247, 256, 256, 258, 258, 831, 831, 835, 835, 908, 913], "ζ = 1/4*": [-71, -70, -26, -26, -9, -9, 23, 38, 45, 45, 48, 54, 54, 62, 62, 65, 76, 76, 104, 105, 122, 122, 129, 129, 241, 246, 257, 257, 258, 258, 831, 831, 834, 834, 908, 912], "ζ = 1/2": [-71, -71, -18, -18, -18, -18, 36, 36, 51, 51, 51, 51, 56, 56, 67, 67, 67, 67, 104, 104, 126, 126, 126, 126, 244, 244, 257, 257, 257, 257, 833, 833, 833, 833, 910, 910]}}, "density_of_states": {"bin_width_cm-1": 50, "percent_of_modes": [22, 21, 12, 0, 6, 11, 0, 0, 0, 0, 0, 0, 0, 0, 0, 0, 8, 3, 6], "percent_imaginary": 10.3}, "mean_frequency_cm-1": null, "zero_point_energy_meV_per_atom": null, "vibrational_entropy_J_per_K_mol_atoms": null, "isochoric_heat_capacity_J_per_K_mol_atoms": null}, "ground_state": {"method": "r²SCAN+rVV10", "program": "our DFT code", "energy_above_hull_meV_per_atom": 67, "magnetic_order": "antiferromagnetic"}, "notes_on_the_results": {"notes": ["There are imaginary modes at 4 of the 4 wavevectors that were calculated. The lowest calculated mode is 71i cm⁻¹ at Γ. It has 100% of its kinetic energy on O, and moves the atoms mostly perpendicular to c. O moves furthest. So the crystal would distort at 0 K, unless zero-point motion prevents it. Heat can make such a structure stable, which harmonic phonons can't show.", "The optical frequencies at Γ are without the shift of the longitudinal modes, which takes none above the highest.", "The sums over the modes don't count as values, since they need every mode to be real. With every imaginary mode, which is 10.3% of all, taken as a real one of the same size, the sums over the zone give a mean frequency of 230 cm⁻¹, a zero-point energy of 42.7 meV per atom, and at 298 K an entropy of 43.0 and a heat capacity of 21.3 J/(K·mol of atoms). The lowest gap in the spectrum runs from 108 to 120 cm⁻¹.", "The forces are those of its calculated antiferromagnetic order at 0 K."]}, "run_times": {"this_property": ["Our DFT code, r²SCAN+rVV10 single point (12 atoms, 144 k-points, spin-polarised): 28 s on 4 vCPUs (AMD EPYC).", "Our DFT code, r²SCAN+rVV10 single point, 24 runs (spin-polarised): from 17 s (12 atoms, 144 k-points) to 87 s (24 atoms, 72 k-points) on 16 vCPUs, summing to 17 min.", "Our DFT code, PBEsol+U single point, 2 runs (12 atoms, spin-polarised): 5 s (48 k-points) and 10 s (180 k-points) on 4 vCPUs (AMD EPYC).", "Our DFT code, PBEsol+U relaxation (12 atoms, 48 k-points, spin-polarised, 4 steps): 7 s on 4 vCPUs (AMD EPYC).", "Our DFT code, PBEsol+U single point with band energies (12 atoms, 180 k-points, bands at 35 k-points, spin-polarised): 18 s on 16 vCPUs (Intel Xeon).", "Our DFT code, PBEsol+U single point with band energies (12 atoms, 180 k-points, bands at 13 k-points, spin-polarised): 12 s on 4 vCPUs (AMD EPYC).", "Our DFT code, PBEsol+U DFPT permittivity and Born charges with their ground state (12 atoms, 4×4×4 k-mesh, further k-points of its own for the field's response, spin-polarised): 26 s on 16 vCPUs (AMD EPYC).", "phonopy, phonon spectrum and thermal properties from given force constants (12 atoms): 2 s on 4 vCPUs (AMD EPYC).", "phonopy, phonon density of states from given force constants (12 atoms): 1 s on 4 vCPUs (AMD EPYC).", "phonopy, phonon dispersion from given force constants (12 atoms): 1 s on 4 vCPUs (AMD EPYC).", "Together these used 4.9 vCPU-hours."]}}